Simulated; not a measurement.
{"formula": "V6FeSi", "space_group": "Pm-3", "property": "orbital make-up of the electronic states", "method": {"name": "r²SCAN, with Löwdin's projections of the states", "program": "our DFT code", "known_error": "In our tests on 61 crystals, our DFT code and VASP agreed within 0.05 eV on a centre and 1 point on a share nine times in ten, but another choice of orbitals often changes a share by 10 to 60% of itself, and typically moves a centre by 0.1 eV, or by 0.3 for an early metal's d and 0.7 for a metal's p."}, "notes": ["Our DFT code projects the states on free atoms' orbitals, made orthogonal by Löwdin's method, and our own script averages over energy, so counts and shares are approximate.", "A shell's centre is the mean energy of the middle 80% of its filled states, over all its element's atoms, and its marks are the means around their 10% and 90% points. Its count includes its share of the bonds, so a formally empty shell has one too.", "Energies are from the Fermi level, and states are counted down to −12 eV, or −17 for V 3d and Si 3p. A shell may have gaps between its marks, so its centre is a mean and needn't be a level. Weight in a distant band can pull a mark far out, and the centre too.", "Densities of states are of both spins, and are converged to about 5%, except beside narrow peaks and in dips. Those at the Fermi level are averaged over about 0.1 eV, so beside a steep edge they take in its tail.", "The rest of the states lies in shells that aren't named, such as most elements' outer s, or in no orbital, as between the atoms. Most metals' empty p shells aren't projected on, so their neighbours' counts and shares take in part of that weight.", "The remaining notes are on the crystal's structure and ground state.", "r²SCAN puts the magnetic metals Cr, Fe and Co too low in energy beside many of their compounds, so one that has been made can seem unstable, most of all where that element is among its competing phases.", "r²SCAN can give a metal moments that are too large, or that the real one lacks, and can choose the wrong order."], "structure": {"cell": {"a": 4.655}, "sites": [["V", "6f", 0.2461, 0, 0.5], ["Fe", "1a", 0, 0, 0], ["Si", "1b", 0.5, 0.5, 0.5]], "relaxed_in": "r²SCAN", "starting_structure": "a guess, made by putting other elements into a known structure and scaling its cell"}, "values": {"filled_shells": {"V 3d": {"electrons_per_atom": 4.0, "centre_eV": -1.8, "lower_mark_eV": -3.8, "upper_mark_eV": -0.5}, "Fe 3d": {"electrons_per_atom": 6.8, "centre_eV": -2.29, "lower_mark_eV": -3.5, "upper_mark_eV": -0.8}, "Si 3p": {"electrons_per_atom": 3.2, "centre_eV": -3.9, "lower_mark_eV": -5.5, "upper_mark_eV": -1.8}}, "states_at_the_fermi_level_per_eV_per_atom": 0.87, "mean_states_per_eV_per_atom_in_ranges_from_the_fermi_level": {"−1.5 to 0 eV": 1.17, "−0.3 to 0 eV": 0.73, "0 to 0.3 eV": 1.2, "0 to 1.5 eV": 0.88}, "shares_at_the_fermi_level_percent": {"V 3d": 80, "Fe 3d": 7, "Si 3p": 2, "the rest": 12}, "states_at_the_fermi_level_per_eV_per_atom_of_its_element": {"V 3d": 0.92, "Fe 3d": 0.45, "Si 3p": 0.13}}, "ground_state": {"method": "r²SCAN", "program": "our DFT code", "energy_above_hull_meV_per_atom": 17, "magnetic_order": "antiferromagnetic"}, "notes_on_the_results": {"notes": ["Within 1.5 eV of the Fermi level the density of states, per eV and atom and averaged over about 0.1 eV, is highest (1.92) at −1.10 eV. It stays above half of that from −1.93 to −0.53 eV, which reaches beyond those 1.5 eV. Within 1.5 eV of the Fermi level it is lowest (0.44) at +0.90 eV."]}, "run_times": {"this_property": ["Our DFT code, r²SCAN single point with density of states (16 atoms, 7×7×7 k-mesh, 12×12×12 k-mesh for the density of states, spin-polarised): 30 s on 16 vCPUs (AMD EPYC)."]}}